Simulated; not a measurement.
{"formula": "La2Ni4AlSn3", "space_group": "P-4m2", "property": "relaxed structure and formation energy", "method": {"name": "r²SCAN", "program": "dft", "known_error": "On alloys and other crystals with few anions or none in our tests, it missed measured formation enthalpies by 0.05 eV per atom and volumes by 1.5% on average. Its competing phases and elements may have used any of our builds. Put on one zero, their energies agreed within 0.13 meV per atom in nine of ten, but about one magnetic run in fifty ended in another state."}, "notes": ["A learned potential took the relaxation's first steps, and DFT finished it. No distortion of lower symmetry was looked for, except any that an order of spins or orbitals brings, so the crystal may be unstable against one.", "The values with spin–orbit coupling rest on a further run, with no atom moved. All the others leave it out.", "The hull is built from a list of measured and predicted phases of these elements, in the same method. Most of those were relaxed by a learned potential and then loosely by DFT, which in a few left the potential's cell as it was.", "In our tests the cohesive energies of 22 transition metals missed by 0.4 eV per atom on average, and a compound carries its elements' errors in proportion.", "The states at the Fermi level are averaged over about 0.1 eV.", "A label such as Ni1 counts that element's sites, in the structure's order.", "The formation energy is relative to double hcp La, ferromagnetic fcc Ni, fcc Al and grey Sn.", "Our list of phases has no other structure of this formula, so none was compared.", "r²SCAN puts grey tin, the reference for Sn, about 0.1 eV per atom too far below white tin, the metal (against the real difference in Mehl et al., arXiv:2010.07168). So a metal's formation energy can be about 0.1 eV too high for each Sn atom, as our fit to measured intermetallics also finds, with a wide scatter. That changes its energy above the hull only where elemental Sn is a competing phase."], "structure": {"cell": {"a": 4.389, "c": 10.207}, "sites": [["La", "2g", 0, 0.5, 0.2469], ["Ni", "1a", 0, 0, 0], ["Ni", "1b", 0.5, 0.5, 0], ["Ni", "2g", 0, 0.5, 0.6243], ["Al", "1c", 0.5, 0.5, 0.5], ["Sn", "1d", 0, 0, 0.5], ["Sn", "2g", 0, 0.5, 0.8736]], "relaxed_in": "r²SCAN", "before_relaxation": {"source": "a calculated one from the Alexandria database", "space_group": "P-4m2", "cell": {"a": 4.412, "c": 10.272}, "sites": [["La", "2g", 0, 0.5, 0.2468], ["Ni", "1a", 0, 0, 0], ["Ni", "1b", 0.5, 0.5, 0], ["Ni", "2g", 0, 0.5, 0.6248], ["Al", "1c", 0.5, 0.5, 0.5], ["Sn", "1d", 0, 0, 0.5], ["Sn", "2g", 0, 0.5, 0.8729]]}}, "values": {"formation_energy_eV_per_atom": -0.572, "energy_above_hull_meV_per_atom": 63, "cohesive_energy_eV_per_atom": 4.56, "band_gap_eV": 0.0, "states_at_fermi_level_per_eV_per_atom": 0.7, "unenhanced_sommerfeld_coefficient_mJ_per_K2_per_mol_of_atoms": 1.66, "density_g_per_cm3": 7.56, "volume_Å3_per_atom": 19.67, "magnetic_order": "none", "formation_energy_with_spin_orbit_eV_per_atom": -0.573, "band_gap_with_spin_orbit_eV": 0.0, "states_at_fermi_level_with_spin_orbit_per_eV_per_atom": 0.7, "dimensions_of_bonding": 3, "is_polar": false, "nearest_neighbours_Å": {"Ni–Al": 2.54, "Ni–Sn": 2.54, "La–Sn": 3.34}, "neighbours": {"La": "6 Sn (4 at 3.34 and 2 at 3.39 Å), 8 Ni (4 at 3.34 and 4 at 3.37 Å) and 2 Al at 3.39 Å [1 more Sn at 3.81 Å]", "Ni1 and Ni2": "4 Sn at 2.55 Å, 4 Ni at 3.10 Å and 4 La at 3.34 Å", "Ni3": "2 Al at 2.54 Å, 3 Sn at 2.54 Å and 4 La at 3.37 Å", "Al": "4 Ni at 2.54 Å, 4 Sn at 3.10 Å and 4 La at 3.39 Å [distorted cuboctahedron]", "Sn1": "4 Ni at 2.54 Å, 4 Al at 3.10 Å and 4 La at 3.39 Å", "Sn2": "5 Ni (1 at 2.54 and 4 at 2.55 Å) and 4 La at 3.34 Å [1 more La at 3.81 Å]"}, "lowest_mixture_of_other_formulas": [{"formula": "La4Ni2Sn5", "space_group": "C2/m", "share_of_atoms": 0.367, "formation_energy_eV_per_atom": -0.776, "structure_is_by_analogy": true}, {"formula": "Ni3Al", "space_group": "Pm-3m", "share_of_atoms": 0.267, "formation_energy_eV_per_atom": -0.424, "structure_is_from": "the Materials Project"}, {"formula": "LaNiSn2", "space_group": "Cmcm", "share_of_atoms": 0.267, "formation_energy_eV_per_atom": -0.698, "structure_is_from": "the Materials Project"}, {"formula": "Ni2Al", "space_group": "Pmma", "share_of_atoms": 0.1, "formation_energy_eV_per_atom": -0.515, "structure_is_by_analogy": true}], "energy_above_that_mixture_meV_per_atom": 63}, "notes_on_the_results": {"notes": ["No lower state came from starting with parallel or opposed spins."]}, "run_times": {"relaxation_and_ground_state": ["The learned potential PET-OMat, first guess at the structure, which DFT may not use (10 atoms): 7 s on 4 vCPUs (AMD EPYC).", "r²SCAN single point, 9 runs (10 atoms): from 12 s (192 k-points, light settings) to 26 s (192 k-points, spin-polarised, light settings) on 4 vCPUs (AMD EPYC), summing to 3.1 min.", "r²SCAN single point, 3 runs (20 atoms, spin-polarised, light settings): from 28 s (98 k-points) to 53 s (128 k-points) on 16 vCPUs (AMD EPYC), summing to 1.9 min.", "r²SCAN relaxation (10 atoms, 196 k-points, 5 steps): 33 s on 4 vCPUs (AMD EPYC).", "r²SCAN single point with band energies (10 atoms, 256 k-points, bands at 115 k-points): 15 s on 16 vCPUs (AMD EPYC).", "r²SCAN single point with density of states (10 atoms, 147 k-points, 1,176-point k-mesh for the density of states): 12 s on 16 vCPUs (AMD EPYC).", "r²SCAN+SOC single point with density of states (10 atoms, 147 k-points, 1,176-point k-mesh for the density of states): 40 s on 16 vCPUs (AMD EPYC).", "Together these used 64 vCPU-minutes."]}}